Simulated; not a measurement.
{"formula": "Hf2Ni2GaSb", "space_group": "I-42d", "property": "Seebeck coefficient against doping and temperature", "of": {"carriers": "holes"}, "method": {"name": "Boltzmann equation at a constant relaxation time, on HSE06's bands with spin–orbit coupling, as our own script fitted them to its levels and r²SCAN's", "program": "The DFT code and BoltzTraP2 26.3.1", "known_error": "In our tests on 16 doped crystals with gaps under 1 eV in r²SCAN, it missed 66 measured coefficients by 20 μV/K in the median, and nine in ten by under 70."}, "notes": ["BoltzTraP2 interpolated the bands from 230 k-points that symmetry leaves distinct, and misses further points near the edges by about 1 meV.", "The undoped values hang on the gap, and the coefficient above all on the assumption that electrons and holes have the same relaxation time. At 300 K they hold only for a perfect crystal, since a real one's defects can outnumber so few carriers.", "Each mass is that of one parabolic band with as many holes and the same conductivity or Seebeck coefficient. Those are of the holes alone, and count the undoped crystal's own among them.", "The values without an axis are for grains of all orientations side by side.", "While one sign of carrier conducts, the coefficient depends on how the relaxation time changes with energy, and not on its length. The second set of values has scattering in proportion to the density of states, which in doped crystals missed measurements by more, nearly always falling short, and sometimes had the wrong sign.", "The highest power factor is sought among the dopings of 10¹⁷ to 10²¹ per cm³ that give the coefficient the carriers' own sign, and leave the Fermi level within 0.5 eV of the gap.", "Doping only moves the Fermi level in the static crystal's bands, which is crude at 10²¹ per cm³. Phonon drag and polarons are left out, and whether the crystal can be so doped or so heated isn't calculated.", "The remaining notes are on the crystal's structure and ground state.", "In an intermetallic compound, boride, carbide or silicide of a transition metal, the gap in r²SCAN can be too wide as well as too narrow."], "caution": "Some of these results are doubtful; see the notes after them.", "values": {"net_doping_per_cm3": [1e+18, 1e+19, 1e+20, 1e+21], "seebeck_coefficient_microvolt_per_K": {"300 K": [545, 353, 190, 63], "600 K": [241, 465, 284, 113], "900 K": [-106, 134, 323, 149]}, "seebeck_coefficient_with_scattering_by_density_of_states_microvolt_per_K": {"300 K": [411, 224, 99, 36], "600 K": [-8, 351, 193, 62], "900 K": [-227, -64, 231, 88]}, "seebeck_coefficient_by_axis_microvolt_per_K": {"a": {"300 K": [546, 354, 192, 65], "600 K": [219, 467, 287, 117], "900 K": [-110, 129, 327, 153]}, "c": {"300 K": [542, 350, 188, 59], "600 K": [294, 460, 276, 105], "900 K": [-96, 144, 314, 139]}}, "conductivity_over_relaxation_time_1e18_per_ohm_m_s": {"300 K": [0.033, 0.33, 3.2, 32], "600 K": [0.059, 0.32, 3.1, 30], "900 K": [0.61, 0.62, 2.9, 26]}, "conductivity_over_relaxation_time_by_axis_1e18_per_ohm_m_s": {"a": {"300 K": [0.033, 0.33, 3.2, 33], "600 K": [0.061, 0.32, 3.2, 31], "900 K": [0.65, 0.65, 3.0, 27]}, "c": {"300 K": [0.033, 0.33, 3.2, 30], "600 K": [0.053, 0.31, 3.0, 27], "900 K": [0.53, 0.55, 2.7, 23]}}, "undoped_seebeck_coefficient_microvolt_per_K": {"300 K": -311, "600 K": -170, "900 K": -133}, "undoped_seebeck_coefficient_with_scattering_by_density_of_states_microvolt_per_K": {"300 K": -526, "600 K": -312, "900 K": -241}, "undoped_seebeck_coefficient_by_axis_microvolt_per_K": {"a": {"300 K": -413, "600 K": -191, "900 K": -137}, "c": {"300 K": 60, "600 K": -116, "900 K": -124}}, "undoped_conductivity_over_relaxation_time_1e18_per_ohm_m_s": {"300 K": 0.0001, "600 K": 0.056, "900 K": 0.62}, "undoped_conductivity_over_relaxation_time_by_axis_1e18_per_ohm_m_s": {"a": {"300 K": 0.00012, "600 K": 0.061, "900 K": 0.66}, "c": {"300 K": 6.8e-05, "600 K": 0.047, "900 K": 0.54}}, "undoped_carriers_of_each_sign_per_cm3": {"300 K": 1100000000000000.0, "600 K": 6.2e+17, "900 K": 7.4e+18}, "fermi_level_below_the_valence_band_top_eV": {"300 K": [-0.08, -0.02, 0.06, 0.2], "600 K": [-0.23, -0.12, 0.0, 0.19], "900 K": [-0.27, -0.23, -0.07, 0.15]}, "conductivity_mass_in_electron_masses": {"300 K": [0.85, 0.86, 0.89, 0.88], "600 K": [0.9, 0.9, 0.9, 0.96], "900 K": [0.98, 0.98, 0.99, 1.1]}, "seebeck_mass_in_electron_masses": {"300 K": [1.5, 1.6, 1.9, 2.2], "600 K": [2.0, 2.0, 2.1, 2.1], "900 K": [2.0, 2.0, 2.1, 2.0]}, "highest_power_factor_over_relaxation_time_1e10_W_per_m_K2_s": {"300 K": 16, "600 K": 40, "900 K": 58}, "doping_at_that_power_factor_per_cm3": {"300 K": 4e+20, "600 K": 6e+20, "900 K": 8e+20}, "seebeck_coefficient_at_that_power_factor_microvolt_per_K": {"300 K": 106, "600 K": 147, "900 K": 166}, "gap_of_these_bands_eV": 0.5}, "structure": {"cell": {"a": 5.967, "c": 11.905}, "sites": [["Hf", "8c", 0, 0, 0.2423], ["Ni", "8d", 0.2506, 0.25, 0.125], ["Ga", "4a", 0, 0, 0], ["Sb", "4b", 0, 0, 0.5]], "relaxed_in": "r²SCAN", "starting_structure": "a calculated one from the Open Quantum Materials Database"}, "ground_state": {"method": "r²SCAN", "program": "dft", "energy_above_hull_meV_per_atom": 0, "magnetic_order": "none"}, "notes_on_the_results": {"notes": ["The bands are r²SCAN's, corrected by a fit to HSE06's own levels at 35 k-points. Near the edges the fit misses a point that is left out of it by about 3 meV, on average.", "The bands have a gap of 0.50 eV, against a gap of 0.51 eV in r²SCAN with spin–orbit coupling. HSE06 was made self-consistent on a thin k-mesh, which can widen a narrow gap by about 0.05 eV.", "Within 0.3 eV of their top, the valence bands have maxima at Γ (one valley) and at Γ (one valley, shared by 2 bands, 0.10 eV lower).", "The undoped crystal's own electrons and holes change the coefficient by 10 μV/K or more up to 10¹⁹ per cm³ at 600 K and up to 10²⁰ at 900 K, and the second set's often at heavier doping and lower temperature too. Those values, of which some even have their sign reversed, hang on the gap, and on giving electrons and holes the same relaxation time."]}, "run_times": {"this_property": ["r²SCAN+SOC single point with band energies, 7 runs (12 atoms, 5×5×5 k-mesh): from 25 s (bands at 5 k-points) to 76 s (bands at 27 k-points) on 16 vCPUs (Intel Xeon), summing to 5.8 min.", "Gaussian-process model of a hybrid's correction to the bands, 3 runs: 2 to 3 s each on 4 vCPUs, summing to 7 s.", "HSE06+SOC single point with band energies, 4 runs (12 atoms, 16 k-points, light settings): from 2.1 min (bands at 6 k-points) to 6.4 min (bands at 9 k-points) on 32 vCPUs (Intel Xeon), summing to 16 min.", "BoltzTraP2, band interpolation and Boltzmann transport (12 atoms, 20 bands, 230 irreducible k-points): 5 s on 4 vCPUs (Intel Xeon).", "BoltzTraP2, band interpolation and search for valleys (12 atoms, 20 bands, 230 irreducible k-points): 3 s on 4 vCPUs (Intel Xeon).", "Together these used 10 vCPU-hours."]}}